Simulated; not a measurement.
{"formula": "Mg3Al2Si3O12", "space_group": "Ia-3d", "property": "the optical frequencies, with the atoms that move in each", "method": {"name": "lattice dynamics at Γ, starting from the crystal as relaxed in AM05", "program": "VASP 6.6.1", "run_in": "AM05", "as_run": ["VASP calculated the vibrations at Γ from displacements in AM05, for the relaxed crystal."], "in_general": "The harmonic frequencies at the zone centre of the primitive cell are calculated in the ground state's own method and magnetic order, for a metal or an insulator. They leave out the longitudinal shift, anharmonicity and the rest of the zone, so they can't show that a crystal is stable. Against 15 or more crystals' measurements, r²SCAN's and HSE06's highest frequency was typically 2 or 3% off, more if soft. Our DFT code gives the force constants, or VASP the forces on displaced atoms, from which our own scripts take them. The scripts impose the crystal's symmetry and the acoustic sum rule, and find the modes."}, "notes": ["VASP calculated the vibrations at Γ from displacements in AM05, for the relaxed crystal."], "values": {"lowest_optical_vibration_at_Γ_in_cm⁻¹": 115, "highest_vibration_at_Γ_without_the_longitudinal_shift_in_cm⁻¹": 1040}, "structure": {"cell": {"a": 11.492}, "sites": [["Mg", "24c", 0.125, 0, 0.25], ["Al", "16a", 0, 0, 0], ["Si", "24d", 0.375, 0, 0.25], ["O", "96h", 0.0326, 0.5507, 0.3468]], "relaxed_in": "AM05", "starting_structure": "a measured one from the Crystallography Open Database"}, "notes_on_the_results": {"notes": ["Optical vibrations at Γ in cm⁻¹, each with the element that has the largest share of its kinetic energy: 115 (×3, 79% Mg), 124 (×3, 71% Mg), 126 (×3, 93% Mg), 133 (×3, 57% O), 136 (73% O), 157 (×3, 91% Mg), 167 (×3, 59% Mg), 170 (×3, 77% O), 186 (×3, 80% Mg), 194 (×3, 53% O), 201 (×3, 63% O), 201 (×2, 42% Mg), 202 (×3, 37% Mg), 203 (×2, 58% O), 209 (×3, 60% O), 213 (×3, 44% O), 228 (56% Mg), 250 (×3, 45% O), 255 (×3, 81% O), 259 (×3, 81% Mg), 271 (×3, 83% O), 278 (×3, 65% O), 278 (×3, 40% O), 288 (×2, 72% Mg), 299 (68% O), 300 (56% O), 301 (84% Mg), 302 (×2, 98% O), 309 (×3, 63% O), 315 (×3, 85% Mg), 323 (×3, 61% O), 323 (×3, 45% Mg), 327 (×2, 62% O), 329 (×3, 74% O), 330 (×3, 60% O), 333 (×3, 80% O), 333 (×2, 71% O), 337 (×3, 72% O), 346 (100% O), 360 (55% O), 360 (×2, 74% O), 361 (×2, 80% O), 365 (×3, 61% O), 365 (×3, 86% O), 370 (×3, 78% O), 376 (88% O), 388 (×3, 67% O), 404 (×3, 42% Al), 412 (×2, 50% O), 426 (79% O), 438 (×3, 60% O), 439 (×3, 56% Al), 446 (65% O), 455 (×3, 87% O), 457 (×3, 93% O), 469 (×3, 89% O), 482 (×3, 78% O), 484 (×3, 75% O), 490 (×2, 60% O), 493 (×3, 72% O), 497 (×2, 98% O), 503 (71% Al), 515 (×3, 52% Al), 524 (×3, 42% O), 532 (×2, 72% O), 539 (100% O), 554 (×3, 86% O), 561 (63% O), 565 (×3, 45% O), 572 (×3, 91% O), 604 (×2, 74% O), 614 (×3, 66% O), 620 (×3, 80% O), 623 (×3, 62% O), 634 (×2, 59% O), 646 (×3, 58% O), 689 (65% O), 840 (×3, 64% O), 843 (×2, 100% O), 854 (×3, 59% O), 856 (×3, 80% O), 857 (×3, 60% O), 863 (×3, 93% O), 885 (98% O), 886 (×3, 63% O), 886 (×2, 91% O), 887 (×3, 58% O), 892 (×3, 65% O), 898 (100% O), 923 (×2, 56% O), 924 (×2, 54% O), 933 (×3, 70% O), 951 (×3, 68% O), 955 (×3, 60% O), 1008 (64% O), 1022 (58% O), 1040 (×3, 62% O). In a polar crystal these are the transverse frequencies.", "Each element's frequency in cm⁻¹, if one of its atoms moved in every primitive cell, all in step, with the other atoms held, as a root mean square over sites and directions: Mg 255, Al 451, Si 650 and O 564. The root mean square of all the frequencies at Γ, with the three acoustic ones as zero, is 533 cm⁻¹."]}, "run_times": {"this_calculation": ["VASP, AM05 forces in one displaced cell for Γ phonons, 11 runs (80 atoms, 3×3×3 k-mesh): 21 to 56 min each on 16 vCPUs, summing to 6.5 h."]}}